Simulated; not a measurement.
{"formula": "FeNi2", "space_group": "C2/m", "property": "magnetic ground state among collinear orders", "method": {"name": "r²SCAN", "program": "dft", "known_error": "On metals of V to Ni other than oxides and halides in our tests, it told rightly whether a magnet has a net moment or is an antiferromagnet in 82 of 96, made strong magnets' net moments 14% too large on average, and gave moments to 13 of 22 that have no magnetic order. Its competing phases and elements may have used any of our builds. Put on one zero, their energies agreed within 0.13 meV per atom in nine of ten, but about one magnetic run in fifty ended in another state."}, "notes": ["The moments are spins alone, and a site's is that within a sphere whose radius is about 0.4 of its atom's shortest bond.", "A label such as Ni1 counts that element's sites, in the structure's order.", "Moments that are too large can reverse the polarisation's sign, as they do in iron.", "r²SCAN puts the magnetic metals Cr, Fe and Co too low in energy beside many of their compounds, so one that has been made can seem unstable, most of all where that element is among its competing phases.", "In our tests r²SCAN made most magnetic metals' net moments too large, a few by over half. A weak moment can be several times too large, and even a large one may not be real."], "caution": "Some of these results are doubtful; see the notes after them.", "structure": {"cell": {"a": 9.239, "b": 2.496, "c": 5.962, "beta": 106.29}, "sites": [["Fe", "4i", 0.0297, 0, 0.2954], ["Ni", "4i", 0.3094, 0, 0.3649], ["Ni", "4i", 0.3583, 0, 0.9726]], "relaxed_in": "r²SCAN", "starting_structure": "a calculated one from the Alexandria database"}, "values": {"magnetic_order": "ferromagnetic", "kind_of_order_is_decided_in_this_method": true, "net_moment_μB_per_formula_unit": 4.34, "magnetisation_T": 1.53, "site_moments_μB": {"Fe": 3.03, "Ni1": 0.76, "Ni2": 0.8}, "spin_polarisation_at_fermi_level_percent": -65, "list_of_orders": [{"order": "parallel spins", "energy_meV_per_magnetic_atom": 0}, {"order": "spins opposed in none of the Fe–Fe pairs at 2.49 Å, none at 2.65 Å, none at 3.41 Å and all at 4.30 Å", "energy_meV_per_magnetic_atom": 54}, {"order": "spins opposed in none of the Fe–Fe pairs at 2.49 Å, all at 2.65 Å, none at 3.41 Å and all at 4.30 Å", "energy_meV_per_magnetic_atom": 65}, {"order": "spins opposed in none of the Fe–Fe pairs at 2.49 Å, all at 2.65 Å, none at 3.41 Å and none at 4.30 Å", "energy_meV_per_magnetic_atom": 73}, {"order": "spins opposed in all of the Fe–Fe pairs at 2.49 Å, all at 2.65 Å, none at 3.41 Å and half at 4.30 Å", "energy_meV_per_magnetic_atom": 134}]}, "measured": ["Measured on FeNi2 (alloy, Fm-3m): saturation moment per atom 1.444 μB (2 K, SQUID)."], "ground_state": {"method": "r²SCAN", "program": "dft", "energy_above_hull_meV_per_atom": 72}, "notes_on_the_results": {"notes": ["By their coarse meshes of k-points, the list's energies can be several meV off.", "The polarisation is averaged over about 0.1 eV, and is negative since it favours the minority spin.", "Another structure of this formula, one from Alexandria in space group I4_1/amd, lies 56 meV per atom below the crystal.", "This is the lowest state found from 15 collinear starts. The list's distances and energies, per Fe or Ni atom, are from rougher runs with fewer k-points, on the structure relaxed from parallel spins. With the two compared states relaxed and with the full k-points, the best other state lies 52 meV per Fe or Ni atom higher. The list leaves out further states, from +79 up."]}}